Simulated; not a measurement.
{"formula": "CdMn5Cl12", "space_group": "C2/m", "property": "a calculation that gave no result", "of": {"calculation": "magnetocrystalline anisotropy", "settings": {"functional": "r2SCAN", "self-consistent": false}}, "method": {"name": "magnetocrystalline anisotropy, for the crystal as relaxed in r²SCAN+U+rVV10 (U = 1.7 eV on Mn)", "program": "dft"}, "notes": ["The remaining notes are on the crystal's structure and ground state.", "In our tests on five chlorides and bromides, the gap in r²SCAN with a U was up to 1.5 eV too narrow.", "r²SCAN+U+rVV10 can choose the wrong magnetic order, or give one to a crystal that really has none."], "caution": "The crystal's structure or ground state is in some doubt; see the notes after the results.", "structure": {"cell": {"a": 6.435, "b": 11.145, "c": 11.824, "beta": 79.55}, "sites": [["Cd", "2a", 0, 0, 0], ["Mn", "2d", 0, 0.5, 0.5], ["Mn", "4g", 0, 0.3334, 0], ["Mn", "4h", 0, 0.1667, 0.5], ["Cl", "4i", 0.206, 0, 0.3813], ["Cl", "4i", 0.3841, 0, 0.8781], ["Cl", "8j", 0.2063, 0.3335, 0.3814], ["Cl", "8j", 0.1311, 0.1717, 0.1219]], "relaxed_in": "r²SCAN+U+rVV10 (U = 1.7 eV on Mn)", "starting_structure": "a guess, made by putting other elements into another crystal's structure, and relaxing or resizing it with learned potentials"}, "ground_state": {"method": "r²SCAN+U+rVV10", "program": "dft", "energy_above_hull_meV_per_atom": 2, "magnetic_order": "ferrimagnetic", "kind_of_order_is_decided_in_this_method": false}, "notes_on_the_results": {"notes": ["The anisotropy is not settled, since the spins' response to spin–orbit coupling comes out unstable. An unstable response may be the method's fault, or the calculated collinear order may be no minimum.", "The remaining notes are on the crystal's structure and ground state.", "The magnetic order is undecided, since the lowest states are too close to rank with confidence."]}, "run_times": {"this_calculation": ["r²SCAN single point with force-theorem magnetic anisotropy, stopped by an error, 3 runs (18 atoms, 24 k-points, spin-polarised): 55 to 88 s each on 16 vCPUs (Intel Xeon), summing to 3.8 min."]}}